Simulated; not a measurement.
{"formula": "SrAu3Ga4", "space_group": "P4/mmm", "property": "Mössbauer parameters", "of": {"nucleus": "197Au"}, "method": {"name": "r²SCAN", "program": "dft", "known_error": "Those of linear gold(I) were 11 to 38% too small, and those of square-planar gold(III) up to 1.9 mm/s off, most of all where the measured one is near zero."}, "notes": ["Spin–orbit coupling is left out, which can move the gradients at and beside Au. In our tests it moved some heavy elements' by next to nothing, and Bi's in Bi₂Se₃ by over half.", "The line was fitted to shifts from −1.47 to +2.45 mm/s, so one outside that range may be further off."], "caution": "Some of these results are doubtful; see the notes after them.", "structure": {"cell": {"a": 4.391, "c": 8.569}, "sites": [["Sr", "1a", 0, 0, 0], ["Au", "1b", 0, 0, 0.5], ["Au", "2h", 0.5, 0.5, 0.1623], ["Ga", "4i", 0, 0.5, 0.3289]], "relaxed_in": "r²SCAN", "starting_structure": "a calculated one from the Materials Project"}, "values": {"sites": {"Au1": {"isomer_shift_mm_per_s": null, "quadrupole_splitting_mm_per_s": 1.12, "Vzz_1e21_V_per_m2": 10.6, "asymmetry": 0, "Vzz_axis": "along c"}, "Au2": {"isomer_shift_mm_per_s": null, "quadrupole_splitting_mm_per_s": -1.36, "Vzz_1e21_V_per_m2": -12.8, "asymmetry": 0, "Vzz_axis": "along c (towards a neighbouring Au)"}}}, "ground_state": {"method": "r²SCAN", "program": "dft", "energy_above_hull_meV_per_atom": 2, "magnetic_order": "none"}, "notes_on_the_results": {"notes": ["The parameters are for atoms at rest. Velocities are for the γ ray of 77.3 keV. The splitting has the sign of eQVzz, for the ground level's tabulated quadrupole moment Q of +547 mb (Stone, IAEA, INDC(NDS)-0833, 2021). A site's number counts its element's sites in the structure's order.", "At Au1 the isomer shift comes out as +4.49 mm/s.", "At Au1, a coarser mesh of k-points changes the quadrupole splitting by 0.09 mm/s.", "At Au2 the isomer shift comes out as +4.45 mm/s.", "By Löwdin's projections in the DFT code, Au1's d orbitals hold 9.49 electrons, and dxy + dx²−y² − (dxz + dyz)/2 − dz² is −0.04, with z along the axis of Vzz; Au2's d orbitals hold 9.59 electrons, and dxy + dx²−y² − (dxz + dyz)/2 − dz² is −0.03, with z along the axis of Vzz. These counts move charge from anions to cations, so they compare only between sites with like neighbours, and to about 0.03 electron. A positive imbalance makes Vzz more positive, but uneven p orbitals, which aren't counted, often outweigh it.", "The isomer shift is against a source in Pt, from the density at the nucleus by a straight line that is fitted to the measured shifts of 12 sites. It misses those by nearly a fifth of their range, so the shift isn't given as a value."]}, "run_times": {"this_property": ["r²SCAN single point with electric field gradients (8 atoms, 2,366 k-points): 72 s on 4 vCPUs (Intel Xeon).", "r²SCAN single point with electric field gradients on a coarser k-mesh as a check (8 atoms, 1,152 k-points): 36 s on 4 vCPUs (Intel Xeon).", "r²SCAN single point (8 atoms, 512 k-points): 20 s on 4 vCPUs (AMD EPYC).", "Together these used 8.5 vCPU-minutes."]}}